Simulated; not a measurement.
{"formula": "ZrAu6Al2", "space_group": "P-3m1", "property": "plasma frequency and Fermi velocity", "method": {"name": "r²SCAN", "program": "The DFT code and BoltzTraP2 26.3.1", "known_error": "In our tests on 28 metals, its plasma frequencies missed the measured ones by 13% in the median and were mostly too high, most of all in the magnets Fe and FeSn, at 1.7 and 2.6 times the measured."}, "notes": ["BoltzTraP2 interpolated the bands from 1103 irreducible k-points. The sums over the Fermi surface are at 300 K, without spin–orbit coupling. The plasma frequency is Drude's, unscreened. All electrons are taken to have one mean free path λ, which isn't calculated. Correlations that make electrons heavier are left out."], "values": {"plasma_frequency_eV": 4.69, "rms_fermi_velocity_1e5_m_per_s": 5.94, "resistivity_times_mean_free_path_1e-16_ohm_m2": 14.5, "lowest_plasma_frequency_eV": 3.45, "highest_plasma_frequency_eV": 5.2, "resistivity_times_mean_free_path_along_best_axis_1e-16_ohm_m2": 12.2, "resistivity_times_mean_free_path_along_worst_axis_1e-16_ohm_m2": 23.1}, "structure": {"cell": {"a": 4.524, "c": 9.051}, "sites": [["Zr", "1a", 0, 0, 0], ["Au", "2c", 0, 0, 0.3224], ["Au", "2d", "1/3", "2/3", 0.1479], ["Au", "2d", "1/3", "2/3", 0.5262], ["Al", "2d", "1/3", "2/3", 0.8073]], "relaxed_in": "r²SCAN", "starting_structure": "a calculated one from the Alexandria database"}, "ground_state": {"method": "r²SCAN", "program": "dft", "energy_above_hull_meV_per_atom": 97, "magnetic_order": "none"}, "notes_on_the_results": {"notes": ["The plasma frequency is 5.20 eV in the ab plane and 3.45 along c, with a root mean square of 4.69. On their own k-mesh, these sums have 0.42 states per eV and atom at the Fermi level.", "The resistivity times λ is 12.2 × 10⁻¹⁶ Ω m² in the ab plane and 23.1 along c, with a harmonic mean of 14.5."]}, "run_times": {"this_property": ["r²SCAN single point with band energies (9 atoms, 375 k-points, bands at 58 k-points): 18 s on 4 vCPUs (Intel Xeon).", "r²SCAN single point with band energies, 6 runs (9 atoms, 375 k-points): from 8 s (bands at 192 k-points) to 35 s (bands at 320 k-points) on 16 vCPUs, summing to 1.7 min.", "BoltzTraP2, band interpolation and Boltzmann transport, 4 runs (9 atoms): from 9 s (7 bands, 192 irreducible k-points) to 15 s (7 bands, 1,103 irreducible k-points) on 4 vCPUs (Intel Xeon), summing to 45 s.", "Together these used 31 vCPU-minutes."]}}